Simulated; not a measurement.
{"formula": "VZn", "space_group": "Cmme", "property": "orbital make-up of the electronic states", "method": {"name": "r²SCAN, with Löwdin's projections of the states", "program": "our DFT code", "known_error": "In our tests on 61 crystals, our DFT code and VASP agreed within 0.05 eV on a centre and 1 point on a share nine times in ten, but another choice of orbitals often changes a share by 10 to 60% of itself, and typically moves a centre by 0.1 eV, or by 0.3 for an early metal's d and 0.7 for a metal's p."}, "notes": ["Our DFT code projects the states on free atoms' orbitals, made orthogonal by Löwdin's method, and our own script averages over energy, so counts and shares are approximate.", "A shell's centre is the mean energy of the middle 80% of its filled states, over all its element's atoms, and its marks are the means around their 10% and 90% points. Its count includes its share of the bonds, so a formally empty shell has one too.", "In our tests against measurement (in arXiv:1505.05245 and arXiv:2007.11150), r²SCAN put the d states of Zn and Cd 1.6 to 3.2 eV too high.", "Energies are from the Fermi level, and states are counted down to −17 eV. A shell may have gaps between its marks, so its centre is a mean and needn't be a level. Weight in a distant band can pull a mark far out, and the centre too.", "Densities of states are of both spins, and are converged to about 5%, except beside narrow peaks and in dips. Those at the Fermi level are averaged over about 0.1 eV, so beside a steep edge they take in its tail.", "The rest of the states lies in shells that aren't named, such as most elements' outer s, or in no orbital, as between the atoms. Most metals' empty p shells aren't projected on, so their neighbours' counts and shares take in part of that weight."], "structure": {"cell": {"a": 3.181, "b": 4.032, "c": 8.411}, "sites": [["V", "4g", 0, 0.25, 0.1203], ["Zn", "4g", 0, 0.25, 0.6266]], "relaxed_in": "r²SCAN", "starting_structure": "a calculated one from the Alexandria database"}, "values": {"filled_shells": {"V 3d": {"electrons_per_atom": 4.1, "centre_eV": -1.58, "lower_mark_eV": -3.2, "upper_mark_eV": -0.4}, "Zn 3d": {"electrons_per_atom": 10.0, "centre_eV": -7.81, "lower_mark_eV": -8.5, "upper_mark_eV": -7.3}}, "states_at_the_fermi_level_per_eV_per_atom": 0.49, "mean_states_per_eV_per_atom_in_ranges_from_the_fermi_level": {"−1.5 to 0 eV": 0.9, "−0.3 to 0 eV": 0.52, "0 to 0.3 eV": 0.69, "0 to 1.5 eV": 0.64}, "shares_at_the_fermi_level_percent": {"V 3d": 79, "Zn 3d": 1, "the rest": 20}, "states_at_the_fermi_level_per_eV_per_atom_of_its_element": {"V 3d": 0.78, "Zn 3d": 0.01}}, "ground_state": {"method": "r²SCAN", "program": "our DFT code", "energy_above_hull_meV_per_atom": 42, "magnetic_order": "none"}, "notes_on_the_results": {"notes": ["Within 1.5 eV of the Fermi level the density of states, per eV and atom and averaged over about 0.1 eV, is highest (1.38) at −1.30 eV. It stays above half of that from −1.78 to −0.28 eV, which reaches beyond those 1.5 eV. Within 1.5 eV of the Fermi level it is lowest (0.39) at +0.60 eV."]}, "run_times": {"this_property": ["Our DFT code, r²SCAN single point with density of states (4 atoms, 980 k-points, 5,408-point k-mesh for the density of states): 36 s on 4 vCPUs (AMD EPYC)."]}}